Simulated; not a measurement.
{"formula": "TiPt3Cu2", "space_group": "Cmmm", "property": "electric field gradients and quadrupole couplings", "method": {"name": "r²SCAN", "program": "dft", "known_error": "These runs use's own PAW data, which differ from the ground state's."}, "notes": ["The gradients are for atoms at rest. Vzz is the tensor's principal value of largest size. A coupling is the size of eQVzz/h, for the isotope's tabulated quadrupole moment Q (Stone, IAEA, INDC(NDS)-0833, 2021). A site's number counts its element's sites in the structure's order.", "Spin–orbit coupling is left out, which can move the gradients at and beside Pt. In our tests it moved some heavy elements' by next to nothing, and Bi's in Bi₂Se₃ by over half."], "caution": "Some of these results are doubtful; see the notes after them.", "values": {"sites": {"Ti": {"Vzz_1e21_V_per_m2": 1.84, "asymmetry": 0.9, "isotope": "49Ti", "quadrupole_coupling_size_MHz": 11.0, "highest_NQR_line_MHz": 2.15}, "Pt1": {"Vzz_1e21_V_per_m2": 18.1, "asymmetry": 0.75, "Vzz_axis": "along c"}, "Pt2": {"Vzz_1e21_V_per_m2": 12.0, "asymmetry": 0.28, "Vzz_axis": "along c"}, "Cu": {"Vzz_1e21_V_per_m2": -1.68, "asymmetry": 0.21, "isotope": "63Cu", "quadrupole_coupling_size_MHz": 8.95, "highest_NQR_line_MHz": 4.51}}}, "structure": {"cell": {"a": 3.933, "b": 11.79, "c": 3.615}, "sites": [["Ti", "2a", 0, 0, 0], ["Pt", "2c", 0.5, 0, 0.5], ["Pt", "4j", 0, 0.1666, 0.5], ["Cu", "4i", 0, 0.3339, 0]], "relaxed_in": "r²SCAN", "starting_structure": "a calculated one from the Alexandria database"}, "ground_state": {"method": "r²SCAN", "program": "dft", "energy_above_hull_meV_per_atom": 16, "magnetic_order": "none"}, "notes_on_the_results": {"notes": ["By Löwdin's projections in the DFT code, Pt1's d orbitals hold 9.03 electrons, and dxy + dx²−y² − (dxz + dyz)/2 − dz² is −0.01, with z along the axis of Vzz; Pt2's d orbitals hold 9.06 electrons, and dxy + dx²−y² − (dxz + dyz)/2 − dz² is −0.07, with z along the axis of Vzz. These counts move charge from anions to cations, so they compare only between sites with like neighbours, and to about 0.03 electron. A positive imbalance makes Vzz more positive, but uneven p orbitals, which aren't counted, often outweigh it.", "The gradient at Pt1 and Pt2 is what is left of large parts that cancel.", "At Ti and Cu, a coarser mesh of k-points may change the gradient by up to a quarter, or by 0.04 × 10²¹ V/m² where it is small.", "We haven't compared a gradient at Pt1 and Pt2 with measurement, so the known error doesn't cover it.", "Where the asymmetry is near 1, Vzz's sign and axis say little."]}, "run_times": {"this_property": ["r²SCAN single point with electric field gradients (6 atoms, 4,500 k-points): 52 s on 4 vCPUs (Intel Xeon).", "r²SCAN single point with electric field gradients on a coarser k-mesh as a check (6 atoms, 2,304 k-points): 84 s on 4 vCPUs (Intel Xeon).", "r²SCAN single point (6 atoms, 972 k-points): 24 s on 4 vCPUs (AMD EPYC).", "Together these used 11 vCPU-minutes."]}}